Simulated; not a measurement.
{"title": "Oxidant's insertion, on α-cristobalite SiO₂(101) with 4.9 single silanols per nm²: first SiH(NMe₂)₃ binds at O–H and loses NMe₂ as HNMe₂; and in this step H₂O₂ puts one oxygen into the grafted atom's bond to H", "sort": "oxidant's insertion", "process": "Steps of this sort occur in a co-reactant's half-cycle of atomic layer deposition. These molecules and this surface are one of many combinations that were calculated for comparison, and need not be a working process.", "equation": "O–SiH(NMe₂)₂* + H₂O₂ → O–Si(NMe₂)₂(OH)* + H₂O", "notation": "A star marks what is bound to the surface. The atoms before a grafted atom count the surface's hydrogens that its ligands have taken, and it may be bonded to more. NMe₂ is dimethylamido.", "surface": "α-cristobalite SiO₂(101) with 4.9 single silanols per nm², carrying the product of O–H* + SiH(NMe₂)₃ → O–SiH(NMe₂)₂* + HNMe₂. Its Si atom is bonded to one O of the face's own", "molecules": ["SiH(NMe₂)₃, tris(dimethylamino)silane (3DMAS)", "H₂O₂, hydrogen peroxide"], "series": [{"series": "on α-cristobalite SiO₂(101) with 4.9 single silanols per nm²: first SiH(NMe₂)₃ binds at O–H and loses NMe₂ as HNMe₂; and in this step a molecule puts one oxygen into the grafted atom's bond to H", "what_changes": "the molecule", "here": "H₂O₂"}], "method": {"slab": "The slab was cut from the bulk crystal, with two sheets of tetrahedra. Its lowest layers are held at the bulk's places, and their cut bonds are capped with H. Its top was annealed with the learned potential PET-MAD-S 1.6, and r²SCAN+rVV10 then chose among several forms. The cell has r²SCAN+rVV10's own lattice constants. For this record DFT relaxed all but the 40 held atoms of the slab's 131 (Si₃₃C₄H₂₈N₂O₆₄), in a periodic cell of 12.86 by 12.86 Å at 99° (1.63 nm²) that is 25 Å high.", "dft": "Plane-wave PAW DFT in our DFT code, with a cutoff of 540 eV (around which the plane waves fade out), the Γ point alone, Gaussian smearing of 0.01 eV and a dipole correction. Each gas is one molecule in a box, at the same cutoff. Structures were converged on r²SCAN+rVV10's own forces, to 0.03 eV/Å unless a doubt says otherwise, by our optimiser, in which a learned potential only chooses the next point. Each energy is then a single point with a search for lower electronic states, magnetic ones included. The values in HSE06-D3(BJ), rev-vdW-DF2, RPBE and ωB97M-V are such single points on r²SCAN+rVV10's structures, and not those methods' own minima or saddles. RPBE has no dispersion term, so can put a state that dispersion binds, as it does a large adsorbed molecule, far too high.", "search": "Paths were searched with the potential PET-MAD (PET-MAD-S 1.6, learned from r²SCAN without spin), with D3(BJ) added. From 1 choice of reacting atoms it relaxed 284 poses with the bonds half made, tried to climb from 37 of them to saddles, and drove the bonds from 20 other starts, and found 19 paths, repeats included. A second learned potential made 176 further searches for saddles and relaxed 200 poses of the adsorbed gas. The path that is given began as the second potential's proposal. 6 of the lowest paths were then tried in DFT. The record gives one that runs downhill from the gas if there is one, and otherwise the lowest, preferring those without side reactions. Each saddle has a negative curvature in DFT, and was followed down on both sides. A lower path, or another reaction altogether, may exist. Any barrier between the gas and the path's start wasn't searched for in DFT.", "clusters": "A value “on a cluster” is the slab's in ωB97M-V, plus the named method's less ωB97M-V's on H8N2O3Si, which is cut from each structure around the reacting atoms, with H on its 5 cut bonds. A gas is its own cluster. Those runs are our DFT code's, all-electron and scalar-relativistic, with the functionals in x2c-TZVPPall with added diffuse functions, and with no counterpoise correction. CCSD(T) is on restricted Hartree–Fock orbitals, with a frozen core and frozen natural orbitals, in x2c-TZVPPall, and MP2 adds the step to x2c-QZVPPall with diffuse functions, without extrapolating. Whatever the cluster leaves out, such as most of a molecule's binding by dispersion, stays the hybrid's. As a test of the cut, the change from r²SCAN+rVV10 to ωB97M-V in the barrier differs by 0.18 eV between cluster and slab, or 21% of that value.", "zero_point_terms": "They are harmonic, from the vibrations of 9 atoms at and around the reacting bonds, with all the others held. Each is for r²SCAN+rVV10's own states, and needn't suit a method whose value is between others.", "warnings": "The optimiser's points go through the program's interface for dynamics, which can warn of a trajectory's energy whenever the search jumps to an unrelated structure. A real change of electronic state at a given structure shows against its single point, and is then listed as a doubt."}, "known_errors": ["This sort of step hasn't been checked against measurements. Where 17 of our saddles' energies from the gas were set against experiments, mostly for small molecules on silicon and metals, r²SCAN+rVV10 was off by 0.38 eV on average (70% of their mean size), and too low in 16. On the same structures the error was 0.30 eV (55%) in rev-vdW-DF2, 0.28 eV (51%) in RPBE.", "In 97 random steps of this kind, searched with one potential, a second search with twice the tries found a path more than 0.1 eV lower, or one with no barrier, in 16, where barriers averaged 0.9 eV. Three slower ones hadn't ended, and neither search can find a mechanism that wasn't among its routes.", "On our structures, mostly of non-metals, VASP's single points repeated 133 of r²SCAN+rVV10's barriers to 0.008 eV on average (1% of their mean size), and 159 reaction energies to 0.012 eV (1%). A finer k-mesh moved such values by under 0.01 eV on average (under 1%), and by 0.17 eV at most.", "Energies are electronic ones, extrapolated to no smearing, with no zero-point, thermal or entropy terms and no spin–orbit coupling. They hold for this slab and coverage, and the slab's size wasn't varied for this case."], "reacting_bonds": {"site_and_mechanism": "with the oxygen entering the bond", "bonds_to_form": ["Si112–O132", "H113–O132", "H134–O133"], "bonds_to_break": ["Si112–H113", "O132–O133", "O132–H134"]}, "outcome": "One saddle was found on the path.", "values": [{"quantity": "barrier", "definition": "The energy of the saddle less that of the adsorbed complex. The path itself starts 0.21 eV above the latter, and no barrier between those two was calculated.", "eV": {"r²SCAN+rVV10": 0.88, "CCSD(T) on a cluster": 1.34, "HSE06-D3(BJ)": 1.23, "rev-vdW-DF2": 0.73, "RPBE": 0.67, "ωB97M-V": 1.6}, "agreement": "The slab's 4 methods with dispersion span 0.87 eV, or 99% of r²SCAN+rVV10's value.", "zero_point_term_to_add_eV": {"r²SCAN+rVV10": -0.1}}, {"quantity": "saddle's energy from the gas", "definition": "The energy of the saddle less that of the reactants apart. It's negative where the saddle lies below the gas's level.", "eV": {"r²SCAN+rVV10": 0.12, "CCSD(T) on a cluster": 0.6, "HSE06-D3(BJ)": 0.55, "rev-vdW-DF2": 0.07, "RPBE": 0.5, "ωB97M-V": 0.86}, "agreement": "The slab's 4 methods with dispersion agree on the sign, and span 0.79 eV, or 658% of r²SCAN+rVV10's value. RPBE, without dispersion, has the same sign as r²SCAN+rVV10.", "zero_point_term_to_add_eV": {"r²SCAN+rVV10": -0.03}}, {"quantity": "reverse barrier", "definition": "The energy of the saddle less that of the path's end.", "eV": {"r²SCAN+rVV10": 5.51, "CCSD(T) on a cluster": 6.04, "HSE06-D3(BJ)": 5.89, "rev-vdW-DF2": 5.11, "RPBE": 5.11, "ωB97M-V": 6.25}, "agreement": "The slab's 4 methods with dispersion span 1.14 eV, or 21% of r²SCAN+rVV10's value.", "zero_point_term_to_add_eV": {"r²SCAN+rVV10": -0.17}}, {"quantity": "adsorption energy", "definition": "The energy of the adsorbed complex less that of the reactants apart. It's negative where the gas binds, before it reacts. Only places near the reacting sites were searched.", "eV": {"r²SCAN+rVV10": -0.76, "CCSD(T) on a cluster": -0.74, "HSE06-D3(BJ)": -0.68, "rev-vdW-DF2": -0.65, "RPBE": -0.16, "ωB97M-V": -0.74}, "agreement": "The slab's 4 methods with dispersion agree on the sign, and span 0.11 eV, or 14% of r²SCAN+rVV10's value. RPBE, without dispersion, has the same sign as r²SCAN+rVV10.", "zero_point_term_to_add_eV": {"r²SCAN+rVV10": 0.07}}, {"quantity": "reaction energy", "definition": "The energy of the products apart less that of the reactants apart. It's negative where the step releases energy. The surface after was relaxed from this path's end, and may not be in its lowest form.", "eV": {"r²SCAN+rVV10": -4.67, "CCSD(T) on a cluster": -4.77, "HSE06-D3(BJ)": -4.65, "rev-vdW-DF2": -4.37, "RPBE": -4.28, "ωB97M-V": -4.71}, "agreement": "The slab's 4 methods with dispersion agree on the sign, and span 0.34 eV, or 7% of r²SCAN+rVV10's value. RPBE, without dispersion, has the same sign as r²SCAN+rVV10.", "zero_point_term_to_add_eV": {"r²SCAN+rVV10": 0.02}}, {"quantity": "reaction energy to the lowest product found", "definition": "The same equation's energy, to the lowest product of a separate search over sites and conformers, which a learned potential proposed and DFT relaxed. No path to that product was calculated. This case's series take this value. Its route or site, before it relaxed: with the oxygen entering the bond. In it Si112 is bonded to O104, O132, N124 and N115; H113 is bonded to O132; O132 is bonded to H113 and Si112.", "eV": {"r²SCAN+rVV10": -4.76, "HSE06-D3(BJ)": -4.75, "rev-vdW-DF2": -4.45, "RPBE": -4.42, "ωB97M-V": -4.82}, "agreement": "The slab's 4 methods with dispersion agree on the sign, and span 0.37 eV, or 8% of r²SCAN+rVV10's value. RPBE, without dispersion, has the same sign as r²SCAN+rVV10."}, {"quantity": "reaction energy before anything leaves", "definition": "The energy of the path's end less that of the reactants apart.", "eV": {"r²SCAN+rVV10": -5.39, "CCSD(T) on a cluster": -5.44, "HSE06-D3(BJ)": -5.34, "rev-vdW-DF2": -5.03, "RPBE": -4.6, "ωB97M-V": -5.38}, "agreement": "The slab's 4 methods with dispersion agree on the sign, and span 0.36 eV, or 7% of r²SCAN+rVV10's value. RPBE, without dispersion, has the same sign as r²SCAN+rVV10.", "zero_point_term_to_add_eV": {"r²SCAN+rVV10": 0.13}}, {"quantity": "desorption energy of what leaves", "definition": "The energy of the products apart less that of the path's end. It includes the surface's relaxation afterwards, and no barrier to it was searched for.", "eV": {"r²SCAN+rVV10": 0.72, "CCSD(T) on a cluster": 0.67, "HSE06-D3(BJ)": 0.69, "rev-vdW-DF2": 0.66, "RPBE": 0.32, "ωB97M-V": 0.67}, "agreement": "The slab's 4 methods with dispersion agree on the sign, and span 0.06 eV, or 8% of r²SCAN+rVV10's value. RPBE, without dispersion, has the same sign as r²SCAN+rVV10.", "zero_point_term_to_add_eV": {"r²SCAN+rVV10": -0.11}}], "rate_constants": {"about": "log₁₀ of rates in s⁻¹ over one saddle at one site, by harmonic transition-state theory. Each takes its method's energies, and r²SCAN+rVV10's quantum vibrations of the atoms that the zero-point terms cover, with those under 50 cm⁻¹ raised to that. The spread is that of the methods with dispersion. It isn't the whole error, since tunnelling, other paths, anharmonic motion and the other atoms' entropy are left out. None is given where a barrier is too low for the theory, or from a molecule that the method binds by under 3kT. They haven't been checked against measurements, and aren't rates of growth or etching.", "tables": [{"of": "From the gas over the saddle. It's for a free site and an ideal gas at 1 Torr, and holds while adsorbed molecules mostly desorb again. None is given where they would mostly fill the site.", "rates": [{"celsius": 100, "log10_per_second": {"r²SCAN+rVV10": 0.1, "CCSD(T) on a cluster": -6.4, "HSE06-D3(BJ)": -5.7, "rev-vdW-DF2": 0.7, "RPBE": -5.1, "ωB97M-V": -9.9}, "spread_in_decades": 10.6}, {"celsius": 200, "log10_per_second": {"r²SCAN+rVV10": 0.4, "CCSD(T) on a cluster": -4.7, "HSE06-D3(BJ)": -4.2, "rev-vdW-DF2": 0.9, "RPBE": -3.7, "ωB97M-V": -7.5}, "spread_in_decades": 8.4}, {"celsius": 300, "log10_per_second": {"r²SCAN+rVV10": 0.7, "CCSD(T) on a cluster": -3.5, "HSE06-D3(BJ)": -3.1, "rev-vdW-DF2": 1.1, "RPBE": -2.7, "ωB97M-V": -5.8}, "spread_in_decades": 6.9}, {"celsius": 400, "log10_per_second": {"r²SCAN+rVV10": 0.9, "CCSD(T) on a cluster": -2.7, "HSE06-D3(BJ)": -2.3, "rev-vdW-DF2": 1.3, "RPBE": -2.0, "ωB97M-V": -4.7}, "spread_in_decades": 6.0}]}, {"of": "From the adsorbed complex over the saddle. The molecule can desorb instead, so this doesn't rank gases by how readily they react.", "rates": [{"celsius": 100, "log10_per_second": {"r²SCAN+rVV10": 2.1, "CCSD(T) on a cluster": -4.1, "HSE06-D3(BJ)": -2.6, "rev-vdW-DF2": 4.2, "RPBE": null, "ωB97M-V": -7.6}, "spread_in_decades": 11.8}, {"celsius": 200, "log10_per_second": {"r²SCAN+rVV10": 4.5, "CCSD(T) on a cluster": -0.4, "HSE06-D3(BJ)": 0.7, "rev-vdW-DF2": 6.1, "RPBE": null, "ωB97M-V": -3.2}, "spread_in_decades": 9.3}, {"celsius": 300, "log10_per_second": {"r²SCAN+rVV10": 6.0, "CCSD(T) on a cluster": 2.0, "HSE06-D3(BJ)": 2.9, "rev-vdW-DF2": 7.4, "RPBE": null, "ωB97M-V": -0.3}, "spread_in_decades": 7.7}, {"celsius": 400, "log10_per_second": {"r²SCAN+rVV10": 7.1, "CCSD(T) on a cluster": 3.7, "HSE06-D3(BJ)": 4.5, "rev-vdW-DF2": 8.3, "RPBE": null, "ωB97M-V": 1.7}, "spread_in_decades": 6.6}]}, {"of": "Backwards from the path's end over the saddle. The molecule can desorb instead, so this doesn't rank gases by how readily they react.", "rates": [{"celsius": 100, "log10_per_second": {"r²SCAN+rVV10": -59.5, "CCSD(T) on a cluster": -66.6, "HSE06-D3(BJ)": -64.6, "rev-vdW-DF2": -54.0, "RPBE": -54.0, "ωB97M-V": -69.4}, "spread_in_decades": 15.4}, {"celsius": 200, "log10_per_second": {"r²SCAN+rVV10": -44.2, "CCSD(T) on a cluster": -49.7, "HSE06-D3(BJ)": -48.2, "rev-vdW-DF2": -39.8, "RPBE": -39.8, "ωB97M-V": -52.0}, "spread_in_decades": 12.2}, {"celsius": 300, "log10_per_second": {"r²SCAN+rVV10": -34.2, "CCSD(T) on a cluster": -38.8, "HSE06-D3(BJ)": -37.5, "rev-vdW-DF2": -30.6, "RPBE": -30.6, "ωB97M-V": -40.6}, "spread_in_decades": 10.0}, {"celsius": 400, "log10_per_second": {"r²SCAN+rVV10": -27.1, "CCSD(T) on a cluster": -31.1, "HSE06-D3(BJ)": -30.0, "rev-vdW-DF2": -24.1, "RPBE": -24.1, "ωB97M-V": -32.6}, "spread_in_decades": 8.5}]}]}, "states": {"about": "All of these are r²SCAN+rVV10's, unless a key names another method. An atom's number is its place in the cell, and a bonded neighbour is any atom within about 1.3 times the sum of the covalent radii, which at a saddle can be a mere contact. Energies count from the surface before the step, with any arriving gas far away. An imaginary wavenumber is from DFT's curvature along a direction that the optimiser's model gave, so its size is a lower limit. Stiff vibrations are the harmonic ones above 1300 cm⁻¹, of the atoms around the reacting bonds alone. A slab's gap and edges are those of the whole thin slab at its k-points, surface states and underside included, so they aren't the material's own. Where a molecule has no bound empty level, its LUMO is a state of its box. The dipole is the whole cell's, and is positive where its positive end is on top.", "in_order": [{"state": "the surface before the step", "is": "a minimum", "lengths_Å": {"Si112–H113": 1.48}, "stiff_vibrations_per_cm": [2229], "bonded_neighbours_Å": {"Si112": "H113 1.48, O104 1.63, N124 1.69, N115 1.76", "H113": "Si112 1.48"}, "bader_charges_e": {"Si112": 3.16, "H113": -0.71}, "gap_eV": {"r²SCAN+rVV10": 4.43, "HSE06-D3(BJ)": 5.27}, "band_edges_from_the_vacuum_eV": {"r²SCAN+rVV10": {"highest_filled": -5.44, "lowest_empty": -1.01}, "HSE06-D3(BJ)": {"highest_filled": -6.13, "lowest_empty": -0.86}}, "dipole_e_Å": 0.44}, {"state": "the arriving gas", "is": "a molecule of H₂O₂", "lengths_Å": {"H134–O133": 1.88, "O132–O133": 1.45, "O132–H134": 0.97}, "stiff_vibrations_per_cm": [1332, 1444, 3758, 3761], "bonded_neighbours_Å": {"O132": "H134 0.97, O133 1.45", "O133": "H135 0.97, O132 1.45", "H134": "O132 0.97"}, "bader_charges_e": {"O132": -0.57, "O133": -0.57, "H134": 0.57}, "homo_lumo_gap_eV": {"r²SCAN+rVV10": 5.92, "HSE06-D3(BJ)": 7.33}}, {"state": "the adsorbed complex", "is": "a minimum off the path, the lowest that was found with the gas whole, which may lie at another site", "energy_eV": -0.76, "lengths_Å": {"H134–O133": 1.97, "O132–O133": 1.45, "O132–H134": 1.0, "H134–N115": 1.76, "O132–H102": 1.77}, "stiff_vibrations_per_cm": [1457, 1523, 2221, 3009, 3508], "bonded_neighbours_Å": {"H102": "O99 0.98", "N115": "C114 1.47, C116 1.47, Si112 1.75", "O132": "H134 1.00, O133 1.45", "O133": "H135 0.98, O132 1.45", "H134": "O132 1.00"}, "bader_charges_e": {"H102": 0.64, "N115": -1.49, "O132": -0.66, "O133": -0.62, "H134": 0.61, "sum over the atoms from the gas": -0.06}, "gap_eV": {"r²SCAN+rVV10": 4.44, "HSE06-D3(BJ)": 5.33}, "dipole_e_Å": 0.28}, {"state": "the path's start", "is": "a minimum", "energy_eV": -0.54, "lengths_Å": {"Si112–O132": 3.5, "H113–O132": 2.7, "H134–O133": 1.89, "Si112–H113": 1.49, "O132–O133": 1.45, "O132–H134": 0.98}}, {"state": "the saddle", "is": "a saddle", "energy_eV": 0.12, "lengths_Å": {"Si112–O132": 2.76, "H113–O132": 1.47, "H134–O133": 2.0, "Si112–H113": 1.57, "O132–O133": 1.75, "O132–H134": 0.97}, "angles_deg": {"H113–Si112–O132": 24, "O133–O132–Si112": 155, "H134–O132–Si112": 70, "Si112–H113–O132": 130, "O133–O132–H113": 179, "H134–O132–H113": 92, "O132–O133–H134": 29, "O132–H134–O133": 61}, "imaginary_wavenumber_per_cm": 550, "stiff_vibrations_per_cm": [1306, 1661, 3691, 3826], "bonded_neighbours_Å": {"Si112": "H113 1.57, O104 1.61, N124 1.69, N115 1.73", "H113": "Si112 1.57", "O132": "H134 0.97", "O133": "H135 0.96", "H134": "O132 0.97"}, "bader_charges_e": {"Si112": 3.11, "H113": -0.43, "O132": -0.65, "O133": -0.83, "H134": 0.6}, "gap_eV": {"r²SCAN+rVV10": 2.3, "HSE06-D3(BJ)": 3.18}, "dipole_e_Å": 0.82}, {"state": "the path's end", "is": "a minimum", "energy_eV": -5.39, "lengths_Å": {"Si112–O132": 1.67, "H113–O132": 0.96, "H134–O133": 0.98, "Si112–H113": 2.22, "O132–O133": 2.74, "O132–H134": 1.75}, "stiff_vibrations_per_cm": [1652, 3390, 3816, 3854], "bonded_neighbours_Å": {"Si112": "O104 1.61, O132 1.67, N124 1.69, N115 1.73", "H113": "O132 0.96", "O132": "H113 0.96, Si112 1.67", "O133": "H135 0.96, H134 0.98", "H134": "O133 0.98"}, "bader_charges_e": {"Si112": 3.27, "H113": 0.6, "O132": -1.42, "O133": -1.21, "H134": 0.64}, "gap_eV": {"r²SCAN+rVV10": 4.76, "HSE06-D3(BJ)": 5.37}, "dipole_e_Å": 0.94}, {"state": "the surface after the step", "is": "a minimum", "lengths_Å": {"Si112–O132": 1.64, "H113–O132": 0.96, "Si112–H113": 2.24}, "stiff_vibrations_per_cm": [3864], "bonded_neighbours_Å": {"Si112": "O104 1.62, O132 1.64, N124 1.69, N115 1.75", "H113": "O132 0.96", "O132": "H113 0.96, Si112 1.64"}, "bader_charges_e": {"Si112": 3.28, "H113": 0.6, "O132": -1.43}, "gap_eV": {"r²SCAN+rVV10": 4.37, "HSE06-D3(BJ)": 5.15}, "band_edges_from_the_vacuum_eV": {"r²SCAN+rVV10": {"highest_filled": -5.45, "lowest_empty": -1.08}, "HSE06-D3(BJ)": {"highest_filled": -6.15, "lowest_empty": -1.0}}, "dipole_e_Å": 0.45}, {"state": "the leaving gas", "is": "a molecule of H₂O", "lengths_Å": {"H134–O133": 0.96}, "stiff_vibrations_per_cm": [1642, 3811, 3912], "bonded_neighbours_Å": {"O133": "H135 0.96, H134 0.96", "H134": "O133 0.96"}, "bader_charges_e": {"O133": -1.14, "H134": 0.57}, "homo_lumo_gap_eV": {"r²SCAN+rVV10": 7.22, "HSE06-D3(BJ)": 7.97}}]}, "structures": {"about": "Positions in Å of the reacting groups and the atoms that hold them, with the vacuum along +z. The slab is periodic in its plane, so two bonded atoms may be printed a cell apart. The minima and saddles are r²SCAN+rVV10's.", "the path's start": "O104 4.89 11.64 14.29; Si112 4.33 11.93 15.79; H113 5.14 11.16 16.78; N115 2.72 11.23 15.83; N124 4.40 13.55 16.24; O132 6.79 9.45 15.50; O133 6.10 8.60 16.44; H134 6.22 9.34 14.71; H135 5.63 9.27 16.96", "the saddle": "O104 4.85 11.64 14.24; Si112 4.30 11.83 15.75; H113 5.33 10.97 16.56; N115 2.77 11.05 15.95; N124 4.26 13.43 16.27; O132 5.98 9.69 16.20; O133 6.75 8.17 15.82; H134 6.02 9.94 15.26; H135 6.79 7.85 16.73", "the path's end": "O104 4.90 11.65 14.26; Si112 4.38 11.86 15.77; H113 6.21 11.53 16.98; N115 2.84 11.07 15.92; N124 4.38 13.48 16.26; O132 5.42 11.02 16.77; O133 6.62 8.71 15.90; H134 6.15 9.52 16.21; H135 6.52 8.06 16.60"}, "run_times": ["search for the lowest product with the learned potential PET-MAD and D3(BJ), 2 runs (135 to 141 atoms): 639 to 1,031 s each on 16 vCPUs (AMD EPYC).", "first guesses at the step's saddles with the learned potential PET-MAD and D3(BJ), 2 runs (135 to 141 atoms): 437 to 872 s each on 16 vCPUs (Intel Xeon).", "relaxations with a learned potential, and not DFT, 3 runs (131 to 135 atoms): 37 to 68 s each on one shared H100.", "checks of the proposed structures with the learned potential PET-MAD and D3(BJ), 3 runs (135 to 141 atoms): 73 to 530 s each on 8 vCPUs (AMD EPYC).", "r²SCAN+rVV10 relaxation in our DFT code, with the learned potential PET-MAD choosing the steps, 16 runs (112 to 135 atoms): 32 to 393 s each on 16 vCPUs (AMD EPYC, Intel Xeon).", "r²SCAN+rVV10 single point in our DFT code, with a search for lower electronic states, 19 runs (112 to 135 atoms): 43 to 218 s each on 16 vCPUs (AMD EPYC, Intel Xeon).", "r²SCAN+rVV10 relaxation of a molecule in our DFT code, with the learned potential PET-MAD choosing the steps, 3 runs (3 to 29 atoms): 18 to 58 s each on 8 vCPUs (AMD EPYC, Intel Xeon).", "r²SCAN+rVV10 single point of a molecule in our DFT code, with a search for lower electronic states, 3 runs (3 to 29 atoms): 17 to 45 s each on 8 vCPUs (AMD EPYC, Intel Xeon).", "search for the step's paths with the learned potential PET-MAD and D3(BJ) (135 atoms): 9,952 s on 16 vCPUs (AMD EPYC).", "searches for saddles and their ends with a learned potential, and not DFT, 3 runs (135 atoms): 58 to 770 s each on one shared H100.", "turning groups about their bonds, with no energies: 3 s on 4 vCPUs (Intel Xeon).", "r²SCAN+rVV10 search for saddles and their ends in our DFT code, with the learned potential PET-MAD choosing the steps (135 atoms): 1,289 s on 16 vCPUs (AMD EPYC).", "rev-vdW-DF2 single point in our DFT code, with a search for lower electronic states, 2 runs (131 to 132 atoms): 39 to 146 s each on 16 vCPUs (AMD EPYC, Intel Xeon).", "RPBE single point in our DFT code, with a search for lower electronic states, 2 runs (131 to 132 atoms): 29 to 54 s each on 16 vCPUs (AMD EPYC, Intel Xeon).", "HSE06-D3(BJ) single point in our DFT code, with a search for lower electronic states (132 atoms): 210 s on 16 vCPUs (AMD EPYC).", "ωB97M-V single point in our DFT code, with a search for lower electronic states (132 atoms): 827 s on 16 vCPUs (Intel Xeon).", "rev-vdW-DF2 single point of a molecule in our DFT code, with a search for lower electronic states, 2 runs (3 to 4 atoms): 15 to 44 s each on 8 vCPUs (AMD EPYC, Intel Xeon).", "RPBE single point of a molecule in our DFT code, with a search for lower electronic states, 2 runs (3 to 4 atoms): 8 to 21 s each on 8 vCPUs (AMD EPYC, Intel Xeon).", "HSE06-D3(BJ) single point of a molecule in our DFT code, with a search for lower electronic states, 2 runs (3 to 4 atoms): 15 to 24 s each on 8 vCPUs (AMD EPYC, Intel Xeon).", "ωB97M-V single point of a molecule in our DFT code, with a search for lower electronic states, 2 runs (3 to 4 atoms): 37 to 101 s each on 8 vCPUs (AMD EPYC, Intel Xeon).", "HSE06-D3(BJ) single point in our DFT code, with a search for lower electronic states (131 atoms): 14 s on one H200.", "ωB97M-V single point in our DFT code, with a search for lower electronic states (131 atoms): 28 s on one H200.", "rev-vdW-DF2 single points on 4 structures in our DFT code, with a search for lower electronic states (135 atoms): 215 s on 16 vCPUs (AMD EPYC).", "RPBE single points on 4 structures in our DFT code, with a search for lower electronic states (135 atoms): 323 s on 16 vCPUs (Intel Xeon).", "HSE06-D3(BJ) single points on 4 structures in our DFT code, with a search for lower electronic states (135 atoms): 1,420 s on 16 vCPUs (Intel Xeon).", "ωB97M-V single points on 4 structures in our DFT code, with a search for lower electronic states (135 atoms): 2,079 s on 16 vCPUs (AMD EPYC).", "r²SCAN+rVV10 force constants by finite differences in our DFT code, 5 runs (131 to 135 atoms): 204 to 1,366 s each on 16 vCPUs (AMD EPYC, Intel Xeon).", "r²SCAN+rVV10 force constants by finite differences in our DFT code, 2 runs (3 to 4 atoms): 62 to 104 s each on 8 vCPUs (AMD EPYC, Intel Xeon).", "single points of a molecule or a capped cluster in HSE06-D3(BJ), ωB97M-V, r²SCAN+rVV10, in a triple-zeta basis, in our DFT code, 7 runs (3 to 14 atoms): 5 to 11 s each on 8 vCPUs (AMD EPYC, Intel Xeon).", "CCSD(T) of a molecule or a capped cluster in a triple-zeta basis, with MP2 in a quadruple-zeta one, in our DFT code, 4 runs (3 to 11 atoms): 5 to 47 s each on 8 vCPUs (AMD EPYC, Intel Xeon).", "CCSD(T) of a molecule or a capped cluster in a triple-zeta basis, with MP2 in a quadruple-zeta one, in our DFT code, 3 runs (14 atoms): 29 to 109 s each on 16 vCPUs (AMD EPYC, Intel Xeon, Intel Xeon 6975P-C)."]}